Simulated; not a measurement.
{"formula": "K10PbHf3Mo12O48", "space_group": "R-3", "property": "spin–orbit splittings at the band edges", "method": {"name": "r²SCAN with spin–orbit coupling", "program": "dft", "known_error": "In our tests on 11 semiconductors with no atom heavier than tellurium, r²SCAN's split-off energies were typically 5% under the measured ones (in Carrier and Wei, arXiv:cond-mat/0403409), while its gaps are usually too narrow, and its spin splittings have had only one test against measurement (Sakano et al., arXiv:1205.3005)."}, "notes": ["The bands, and so the gap, were made self-consistent with spin–orbit coupling, with no atom moved.", "The crystal has an inversion, which with time reversal keeps every level twofold, so no band's spins are split.", "Coordinates of k are in the reciprocal axes of the conventional cell.", "The remaining notes are on the crystal's structure and ground state.", "In a wide-gap oxide of Ti, V, Nb, Ta, Mo or W, the gap in r²SCAN is typically 0 to 15% below the measured edge of absorption, by our tests."], "values": {"r²SCAN_gap_without_the_coupling_eV": 3.21, "r²SCAN_gap_with_the_coupling_eV": 3.19, "valence_top_at": "Γ", "conduction_bottom_at": "zone-boundary point k = (0.5, 0, 0.5)", "valence_spin_splitting_meV": 0, "valence_spin_splitting_coefficient_α_eV_Å": 0, "conduction_spin_splitting_meV": 0, "conduction_spin_splitting_coefficient_α_eV_Å": 0}, "structure": {"cell": {"a": 10.66, "c": 38.06}, "sites": [["K", "6c", 0, 0, 0.1185], ["K", "6c", 0, 0, 0.348], ["K", "18f", 0.0208, 0.4016, 0.2525], ["Pb", "3a", 0, 0, 0], ["Hf", "3b", 0, 0, 0.5], ["Hf", "6c", 0, 0, 0.251], ["Mo", "18f", 0.0121, 0.3707, 0.3695], ["Mo", "18f", 0.0277, 0.6054, 0.863], ["O", "18f", 0.0101, 0.3064, 0.6575], ["O", "18f", 0.0198, 0.7648, 0.153], ["O", "18f", 0.0078, 0.8366, 0.9538], ["O", "18f", 0.0265, 0.7493, 0.8833], ["O", "18f", 0.0302, 0.2296, 0.3877], ["O", "18f", 0.0668, 0.1805, 0.4686], ["O", "18f", 0.062, 0.1791, 0.7184], ["O", "18f", 0.0771, 0.1825, 0.2189]], "relaxed_in": "r²SCAN", "starting_structure": "a calculated one from the Materials Project"}, "ground_state": {"method": "r²SCAN", "program": "dft", "energy_above_hull_meV_per_atom": 12, "magnetic_order": "none"}, "notes_on_the_results": {"notes": ["Without the coupling, neither edge is a threefold level that lies clear of the other bands, so no split-off energy is given."]}, "run_times": {"this_property": ["r²SCAN+SOC single point with band energies (74 atoms, 16 k-points, with a search for the band edges over many further k-points): 2.2 min on 16 vCPUs (Intel Xeon)."]}}